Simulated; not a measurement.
{"formula": "Ag2SeO4", "space_group": "I-42m", "property": "refractive index and optical absorption", "method": {"name": "r²SCAN by independent particles, moved to HSE06's gap, without excitons, local fields, phonons or spin–orbit coupling", "program": "dft", "known_error": "In our tests on 54 crystals with direct gaps over 1.2 eV, it missed the refractive index measured below the gap by 3% on average, while Abbe numbers were about a quarter too high, and absorption near the edge was often only half the measured."}, "notes": ["The onsets share the error of HSE06's gap. In our tests on 80 compounds of Cu or Ag, HSE06 missed the measured gap by 0.35 eV on average, and was usually too narrow.", "Coordinates of k are in the reciprocal axes of the conventional cell.", "The remaining notes are on the crystal's structure and ground state.", "r²SCAN puts Cu's and Ag's filled d levels too high, so such a compound's gap is typically 0.8 to 1.5 eV too narrow, and can close."], "structure": {"cell": {"a": 6.122, "c": 5.948}, "sites": [["Ag", "4d", 0, 0.5, 0.25], ["Se", "2a", 0, 0, 0], ["O", "8i", 0.1587, 0.1587, 0.1558]], "relaxed_in": "r²SCAN", "starting_structure": "a calculated one from the Alexandria database"}, "values": {"refractive_index_at_long_wavelengths": 1.87, "electronic_permittivity": 3.51, "refractive_index_at_589_nm": 1.92, "refractive_index_at_589_nm_by_polarisation": {"across c": 1.93, "along c": 1.9}, "birefringence_at_long_wavelengths": 0.024, "birefringence_at_589_nm": 0.034, "abbe_number": null, "onset_of_direct_absorption_at_1_per_μm_eV": 3.11, "onset_above_band_gap_eV": 1.36, "onset_of_direct_absorption_at_10_per_μm_eV": 4.52, "direct_absorption_at_589_nm_per_μm": 0, "efficiency_of_an_ideal_solar_cell_0.5_μm_thick_by_direct_absorption_percent": 2.5}, "ground_state": {"method": "r²SCAN", "program": "dft", "energy_above_hull_meV_per_atom": 29, "magnetic_order": "none"}, "notes_on_the_results": {"notes": ["Every transition is moved up by 1.32 eV, which makes the least direct gap 2.65 eV, as in HSE06. The band gap in HSE06 is 1.75 eV, and without phonons nothing is absorbed between the two.", "The transition across r²SCAN's least direct gap, at a point near k = (0, 0, 0.06), is forbidden or nearly so: its Kane energy 2|p|²/m is under 0.01 eV. The first transition at that point whose mean Kane energy is 1 eV or more lies 2.66 eV higher.", "Direct absorption that is under 1 per μm, but can still matter in a thick piece, begins at the least direct gap of 2.65 eV.", "The polarisations' onsets lie close together: their spread, from where one reaches 1 per μm to where all do, is 0.04 eV.", "Up to 10 eV, the mean ε₂, smoothed by 0.1 eV, has peaks of 1.3 at 5.4 eV and 4.4 at 7.9 eV.", "The mean index rises by 0.0443 from 656 to 486 nm, for an Abbe number of 20.8, which doesn't count, since the crystal absorbs at or near those wavelengths.", "Sunlight (AM1.5G) offers 21.0 mA/cm² above the band gap of 1.75 eV, of which a film 500 nm thick on a mirror, with no reflection at its front, absorbs 2.0 by direct transitions. With only the radiative loss of a perfect absorber with that gap, a film's efficiency would be 2.5%. With so indirect a gap a real film also absorbs with a phonon's help, as silicon does, and could be far more efficient.", "The remaining notes are on the crystal's structure and ground state.", "The crystal lies 29 meV per atom above another structure of this formula, a measured one (COD 7209359) in space group Fddd."]}, "run_times": {"this_property": ["HSE06 single point with band energies (7 atoms, 5×5×5 k-mesh, bands at 3 k-points): 14 s on 16 vCPUs (AMD EPYC).", "r²SCAN single point with independent-particle optics (7 atoms, 256 k-points, 63 bands, k·p interpolation between the k-points): 27 s on 4 vCPUs (AMD EPYC).", "r²SCAN single point with independent-particle optics (7 atoms, 256 k-points, 1 k-point for the optics, 10 empty bands): 11 s on 4 vCPUs (AMD EPYC).", "Together these used 6.3 vCPU-minutes."]}}